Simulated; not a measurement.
{"formula": "K2NdAcTe4", "space_group": "P2/m", "property": "relaxed structure and formation energy", "method": {"name": "r²SCAN+rVV10", "program": "our DFT code", "known_error": "On compounds with a large volume per atom in our tests, it missed measured formation enthalpies by 0.06 eV per atom and volumes by 1.7% on average."}, "notes": ["A learned potential took the relaxation's first steps, and DFT finished it. No distortion of lower symmetry was looked for, except any that an order of spins or orbitals brings, so the crystal may be unstable against one.", "The values with spin–orbit coupling rest on a further run, with no atom moved. All the others leave it out. In our tests on six compounds, our DFT code and VASP differed by 0.01 eV per atom on average in the coupling's effect on the formation energy.", "The hull is built from a list of measured and predicted phases of these elements, in the same method. Most of those were relaxed by a learned potential and then loosely by DFT, which in a few left the potential's cell as it was.", "A label such as K1 counts that element's sites, in the structure's order.", "The formation energy is relative to bcc K, double hcp Nd, fcc Ac and trigonal Te.", "Our list of phases has no other structure of this formula, so none was compared.", "Nd is calculated as trivalent, with its 4f electrons held in the core, so their moment and levels are left out. Its PAW file is pslibrary's, regenerated with an added f projector that was set by agreement with VASP.", "Holding 4f in the core leaves false steps in formation energy from one lanthanide to the next. The energy above the hull mostly cancels these steps. A frozen 4f shell overstates the lanthanides' contraction. In our r²SCAN tests against measured cells, insulators' volumes were typically 2% too large with Pr or Nd and 1 to 2% too small with Dy to Tm, against 0.5% too large with Y, La or Lu.", "Actinium has no stable isotope, so this crystal is radioactive.", "The gap in r²SCAN+rVV10 is typically 20 to 30% too narrow, by our tests.", "With spin–orbit coupling a gap in r²SCAN+rVV10 is usually too narrow, so it needn't be nearer the real one than the gap without.", "Its values with spin–orbit coupling are our DFT code's without it, plus the changes that VASP finds in r²SCAN, since our DFT code can't add it with our PAW files that hold 4f electrons in the core."], "values": {"formation_energy_eV_per_atom": -1.71, "energy_above_hull_meV_per_atom": 7, "band_gap_eV": 1.79, "gap_is_direct": false, "least_direct_gap_eV": 1.81, "density_g_per_cm3": 5.13, "volume_Å3_per_atom": 38.85, "magnetic_order_without_4f_moments": "none", "formation_energy_with_spin_orbit_eV_per_atom": -1.692, "band_gap_with_spin_orbit_eV": 1.51, "least_direct_gap_with_spin_orbit_eV": 1.52, "dimensions_of_bonding": 3, "is_polar": false, "nearest_neighbours_Å": {"Nd–Te": 3.2, "Ac–Te": 3.31, "K–Te": 3.48}, "neighbours": {"K1": "6 Te at 3.48 Å [KTe₆ octahedron, angles 82 to 98°]", "K2": "6 Te (4 at 3.57 and 2 at 3.58 Å) [KTe₆ octahedron, angles 82 to 98°]", "Nd": "6 Te (2 at 3.20 and 4 at 3.22 Å) [NdTe₆ octahedron, angles 86 to 94°]", "Ac": "6 Te (4 at 3.31 and 2 at 3.32 Å) [AcTe₆ octahedron, angles 86 to 94°]", "Te1": "2 Nd at 3.22 Å, 1 Ac at 3.32 Å and 3 K (1 at 3.48 and 2 at 3.57 Å)", "Te2": "1 Nd at 3.20 Å, 2 Ac at 3.31 Å and 3 K (2 at 3.48 and 1 at 3.58 Å)"}, "lowest_mixture_of_other_formulas": [{"formula": "KAcTe2", "space_group": "R-3m", "share_of_atoms": 0.5, "formation_energy_eV_per_atom": -1.76, "structure_is_by_analogy": true}, {"formula": "KNdTe2", "space_group": "R-3m", "share_of_atoms": 0.5, "formation_energy_eV_per_atom": -1.675, "structure_is_from": "the Materials Project"}], "energy_above_that_mixture_meV_per_atom": 7}, "structure": {"cell": {"a": 8.154, "b": 4.701, "c": 8.549, "beta": 108.48}, "sites": [["K", "1a", 0, 0, 0], ["K", "1e", 0.5, 0.5, 0], ["Nd", "1f", 0, 0.5, 0.5], ["Ac", "1g", 0.5, 0, 0.5], ["Te", "2m", 0.2302, 0, 0.72], ["Te", "2n", 0.2476, 0.5, 0.2744]], "relaxed_in": "r²SCAN+rVV10", "before_relaxation": {"source": "a calculated one from the Alexandria database", "space_group": "P2/m", "cell": {"a": 8.207, "b": 4.734, "c": 8.706, "beta": 108.24}, "sites": [["K", "1a", 0, 0, 0], ["K", "1e", 0.5, 0.5, 0], ["Nd", "1f", 0, 0.5, 0.5], ["Ac", "1g", 0.5, 0, 0.5], ["Te", "2m", 0.229, 0, 0.7158], ["Te", "2n", 0.2494, 0.5, 0.2788]]}}, "notes_on_the_results": {"notes": ["Through its 6 Te, Nd shares edges with 2 Nd and 4 Ac. Through its 6 Te, Ac shares edges with 4 Nd and 2 Ac. That count leaves out K.", "No moments survive from a start with parallel spins.", "The band gap is indirect, from Γ to the zone-boundary point k = (0.5, 0.5, −0.5). The least direct gap lies at Γ. Here k is in the reciprocal axes of the conventional cell.", "In VASP's r²SCAN, the gap with spin–orbit coupling is 1.54 eV, against 1.83 eV without it. Its band edges weren't searched for again with spin–orbit coupling, so its gap with that may be too wide."]}, "run_times": {"relaxation_and_ground_state": ["The learned potential PET-OMat, first guess at the structure, which DFT may not use (8 atoms): 5 s on 4 vCPUs (AMD EPYC).", "Our DFT code, r²SCAN+rVV10 single point (8 atoms, 32 k-points, spin-polarised): 29 s on 4 vCPUs (AMD EPYC).", "Our DFT code, r²SCAN+rVV10 relaxation (8 atoms, 32 k-points, 8 steps): 2.1 min on 4 vCPUs (AMD EPYC).", "Our DFT code, r²SCAN+rVV10 relaxation (8 atoms, 120 k-points, 3 steps): 39 s on 16 vCPUs (Intel Xeon).", "Our DFT code, r²SCAN+rVV10 single point with band energies (8 atoms, 32 k-points, bands at 88 k-points): 16 s on 16 vCPUs (Intel Xeon).", "Our DFT code, r²SCAN+rVV10 single point with band energies (8 atoms, 32 k-points, bands at 19 k-points): 37 s on 4 vCPUs (Intel Xeon)."]}}